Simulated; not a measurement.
{"formula": "Sr6Ga3O", "space_group": "Cmc2_1", "property": "orbital make-up of the electronic states", "method": {"name": "r²SCAN, with Löwdin's projections of the states", "program": "our DFT code", "known_error": "In our tests on 61 crystals, our DFT code and VASP agreed within 0.05 eV on a centre and 1 point on a share nine times in ten, but another choice of orbitals often changes a share by 10 to 60% of itself, and typically moves a centre by 0.1 eV, or by 0.3 for an early metal's d and 0.7 for a metal's p."}, "notes": ["Our DFT code projects the states on free atoms' orbitals, made orthogonal by Löwdin's method, and our own script averages over energy, so counts and shares are approximate.", "A shell's centre is the mean energy of the middle 80% of its filled states, over all its element's atoms, and its marks are the means around their 10% and 90% points. Its count includes its share of the bonds, so a formally empty shell has one too.", "What a shell has below the lowest energy that is counted, as in the 2s bands of N, O and F, is left out, so its count can be short.", "Energies are from the Fermi level, and states are counted down to −12 eV, or −17 for Ga 4s. A shell may have gaps between its marks, so its centre is a mean and needn't be a level. Weight in a distant band can pull a mark far out, and the centre too.", "Densities of states are of both spins, and are converged to about 5%, except beside narrow peaks and in dips. Those at the Fermi level are averaged over about 0.1 eV, so beside a steep edge they take in its tail.", "The rest of the states lies in shells that aren't named, such as most elements' outer s, or in no orbital, as between the atoms. Most metals' empty p shells aren't projected on, so their neighbours' counts and shares take in part of that weight.", "The empty d shell of Sr is projected on for the shares, and not for the counts.", "The d shell of Sr is wide enough to take in part of the neighbours' states, so its weight at the Fermi level can be too high.", "The remaining notes are on the crystal's structure and ground state.", "r²SCAN can give a metal moments that are too large, or that the real one lacks, and can choose the wrong order."], "caution": "The crystal's structure or ground state is in some doubt; see the notes after the results.", "values": {"filled_shells": {"Ga 4s": {"electrons_per_atom": 1.6, "centre_eV": -5.7, "lower_mark_eV": -6.9, "upper_mark_eV": -3.5}, "Ga 4p": {"electrons_per_atom": 3.1, "centre_eV": -1.04, "lower_mark_eV": -2.8, "upper_mark_eV": -0.3}, "O 2p": {"electrons_per_atom": 5.4, "centre_eV": -3.94, "lower_mark_eV": -4.0, "upper_mark_eV": -3.8}}, "states_at_the_fermi_level_per_eV_per_atom": 0.34, "mean_states_per_eV_per_atom_in_ranges_from_the_fermi_level": {"−1.5 to 0 eV": 0.66, "−0.3 to 0 eV": 0.49, "0 to 0.3 eV": 0.37, "0 to 1.5 eV": 0.69}, "shares_at_the_fermi_level_percent": {"Sr 4d": 46, "Ga 4p": 43, "Ga 4s": 1, "O 2p": 1, "the rest": 10}, "states_at_the_fermi_level_per_eV_per_atom_of_its_element": {"Sr 4d": 0.26, "Ga 4s": 0.016, "Ga 4p": 0.49, "O 2p": 0.02}}, "structure": {"cell": {"a": 11.355, "b": 16.598, "c": 7.414}, "sites": [["Sr", "4a", 0, 0.0802, 0], ["Sr", "4a", 0, 0.2636, 0.2878], ["Sr", "8b", 0.1562, 0.2732, 0.8052], ["Sr", "8b", 0.1875, 0.4829, 0.2737], ["Ga", "4a", 0, 0.4081, 0.5649], ["Ga", "8b", 0.1125, 0.1085, 0.5048], ["O", "4a", 0, 0.2254, 0.9841]], "relaxed_in": "r²SCAN", "starting_structure": "a calculated one from the Alexandria database"}, "ground_state": {"method": "r²SCAN", "program": "our DFT code", "energy_above_hull_meV_per_atom": 112, "magnetic_order": "antiferromagnetic"}, "notes_on_the_results": {"notes": ["Within 1.5 eV of the Fermi level the density of states, per eV and atom and averaged over about 0.1 eV, is highest (0.96) at +1.20 eV. Within 1.5 eV of the Fermi level it is lowest (0.34) at +0.05 eV.", "The remaining notes are on the crystal's structure and ground state.", "In its magnetic order, a distortion shifts atoms by up to 0.01 Å, which is averaged out in the structure that is given."]}, "run_times": {"this_property": ["Our DFT code, r²SCAN single point with density of states, with its SCF unconverged, 2 runs (40 atoms, 60 k-points, 252-point k-mesh for the density of states, spin-polarised): 55 to 71 min each on 16 vCPUs (AMD EPYC).", "Our DFT code, r²SCAN single point with density of states, 2 runs (40 atoms, 60 k-points, 252-point k-mesh for the density of states, spin-polarised): 23 to 54 min each on 32 vCPUs.", "Together these used 75 vCPU-hours.", "Of these, the runs added for the analysis of the shells (methods run: r²SCAN) used 27 vCPU-hours.", "Of these, the runs added for the analysis of the Fermi level (methods run: r²SCAN) used 48 vCPU-hours.", "A calculation may also rest on runs that weren't added for it."]}}